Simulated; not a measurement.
{"formula": "Li2SrSiTe4", "space_group": "I-42m", "property": "band gap", "method": {"name": "HSE06, without phonons or spin–orbit coupling, but for the values that name the coupling", "program": "dft", "known_error": "In our tests on 150 semiconductors to which it gave 1 to 4 eV, HSE06 missed the measured gap by 0.3 eV on average, and was up to about 1 eV too narrow in ionic ones."}, "notes": ["The change that spin–orbit coupling makes to the gap is from HSE06 made self-consistent with it.", "Coordinates of k are in the reciprocal axes of the conventional cell."], "structure": {"cell": {"a": 7.452, "c": 8.541}, "sites": [["Li", "4d", 0, 0.5, 0.25], ["Sr", "2a", 0, 0, 0], ["Si", "2b", 0, 0, 0.5], ["Te", "8i", 0.1967, 0.1967, 0.3342]], "relaxed_in": "r²SCAN+rVV10", "starting_structure": "a calculated one, made by putting other elements into a structure from the Materials Project or the Crystallography Open Database and relaxing it with the learned potential PET-OMat"}, "values": {"band_gap_eV": 1.26, "gap_type": "direct", "valence_top_at": "zone-boundary point k = (0, 0, 1)", "conduction_bottom_at": "zone-boundary point k = (0, 0, 1)", "least_direct_gap_eV": 1.26, "band_gap_with_spin_orbit_eV": 1.23, "least_direct_gap_with_spin_orbit_eV": 1.23}, "ground_state": {"method": "r²SCAN+rVV10", "program": "dft", "energy_above_hull_meV_per_atom": 0, "band_gap_eV": 0.88, "band_gap_with_spin_orbit_eV": 0.86, "magnetic_order": "none"}, "run_times": {"this_property": ["HSE06 single point, 2 runs (8 atoms): 10 s (16 k-points) and 11 s (4×4×4 k-mesh) on 16 vCPUs (Intel Xeon).", "HSE06+SOC single point (8 atoms, 16 k-points): 59 s on 16 vCPUs (Intel Xeon).", "Together these used 21 vCPU-minutes."]}}